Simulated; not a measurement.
{"formula": "PrAlO3", "space_group": "R-3c", "property": "the elastic constants, and the bulk, shear and Young's moduli", "method": {"name": "small strains, starting from the crystal as relaxed in optB88-vdW", "program": "VASP 6.6.1", "run_in": "optB88-vdW", "as_run": ["VASP strained the relaxed crystal, in optB88-vdW."], "in_general": "The cell is strained slightly along each independent direction, its atoms are relaxed, and the elastic constants are read from the stresses, in the ground state's own method and magnetic order. The moduli are Hill's means for a dense polycrystal at 0 K. They say how a perfect crystal gives at first, and nothing of when it yields or breaks. Our DFT code, VASP or ABINIT gives the forces and stresses, and our own scripts fit the constants to them. Outside our DFT code they also relax the atoms, and they correct VASP's stress for its cutoff.", "caveats": ["Our PAW files hold the 4f electrons of Pr in the core, as those of a trivalent ion, so its 4f moments and levels are left out unless a method treats that shell by name."]}, "notes": ["VASP strained the relaxed crystal, in optB88-vdW."], "structure": {"cell": {"a": 5.381, "c": 13.04}, "sites": [["Pr", "6a", 0, 0, 0.25], ["Al", "6b", 0, 0, 0], ["O", "18e", 0.4551, 0, 0.25]], "relaxed_in": "optB88-vdW", "starting_structure": "a calculated one from the Materials Project"}, "values": {"bulk_modulus_in_GPa": 193, "shear_modulus_in_GPa": 118, "Young's_modulus_in_GPa": 294}, "notes_on_the_results": {"notes": ["Elastic constants in GPa (atoms relaxed under strains of about 1%, x along a and y in the plane of a and b): C₁₁ = 352, C₁₂ = 128, C₁₃ = 93.8, C₃₃ = 404, C₄₄ = 121, C₁₄ = 35.1.", "A polycrystal, by Hill's mean: bulk modulus 193 GPa, shear modulus 118 GPa, Young's modulus 294 GPa, Poisson's ratio 0.25."]}, "run_times": {"this_calculation": ["The learned potential PET-OMat, finite-difference Hessian to precondition DFT's relaxation, 5 runs (10 atoms): 11 to 13 s each on 4 vCPUs (AMD EPYC), summing to 61 s.", "VASP, optB88-vdW relaxation in a fixed cell for the elastic constants, 5 runs (10 atoms, 6×6×6 k-mesh): from 56 s (2 steps) to 3.8 min (4 steps) on 16 vCPUs, summing to 15 min.", "Together these used 4.0 vCPU-hours."]}}